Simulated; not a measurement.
{"formula": "Au4Bi3Sb", "space_group": "Pm-3m", "property": "Mössbauer parameters", "of": {"nucleus": "197Au"}, "method": {"name": "r²SCAN+rVV10", "program": "dft", "known_error": "Those of linear gold(I) were 11 to 38% too small, and those of square-planar gold(III) up to 1.9 mm/s off, most of all where the measured one is near zero."}, "notes": ["Spin–orbit coupling is left out, which can move the gradients at and beside Au, Bi and Sb. In our tests it moved some heavy elements' by next to nothing, and Bi's in Bi₂Se₃ by over half.", "The line was fitted to shifts from −1.47 to +2.45 mm/s, so one outside that range may be further off."], "structure": {"cell": {"a": 5.807}, "sites": [["Au", "1a", 0, 0, 0], ["Au", "3c", 0, 0.5, 0.5], ["Bi", "3d", 0.5, 0, 0], ["Sb", "1b", 0.5, 0.5, 0.5]], "relaxed_in": "r²SCAN+rVV10", "starting_structure": "a calculated one from the Alexandria database"}, "values": {"sites": {"Au1": {"isomer_shift_mm_per_s": null, "quadrupole_splitting_mm_per_s": 0}, "Au2": {"isomer_shift_mm_per_s": null, "quadrupole_splitting_mm_per_s": -0.33, "Vzz_1e21_V_per_m2": -3.09, "asymmetry": 0, "Vzz_axis": "along ⟨100⟩ (towards a neighbouring Sb)"}}}, "ground_state": {"method": "r²SCAN+rVV10", "program": "dft", "energy_above_hull_meV_per_atom": 44, "magnetic_order": "none"}, "notes_on_the_results": {"notes": ["The parameters are for atoms at rest. Velocities are for the γ ray of 77.3 keV. The splitting has the sign of eQVzz, for the ground level's tabulated quadrupole moment Q of +547 mb (Stone, IAEA, INDC(NDS)-0833, 2021). A site's number counts its element's sites in the structure's order.", "At Au1 the isomer shift comes out as +4.25 mm/s.", "At Au2 the isomer shift comes out as +3.83 mm/s.", "By Löwdin's projections in the DFT code, Au1's d orbitals hold 9.65 electrons; Au2's d orbitals hold 9.64 electrons, and dxy + dx²−y² − (dxz + dyz)/2 − dz² is 0.00, with z along the axis of Vzz. These counts move charge from anions to cations, so they compare only between sites with like neighbours, and to about 0.03 electron. A positive imbalance makes Vzz more positive, but uneven p orbitals, which aren't counted, often outweigh it.", "The isomer shift is against a source in Pt, from the density at the nucleus by a straight line that is fitted to the measured shifts of 12 sites. It misses those by nearly a fifth of their range, so the shift isn't given as a value."]}, "run_times": {"this_property": ["r²SCAN+rVV10 single point with electric field gradients (8 atoms, 2,048 k-points): 42 s on 4 vCPUs (Intel Xeon).", "r²SCAN+rVV10 single point with electric field gradients on a coarser k-mesh as a check (8 atoms, 11×11×11 k-mesh): 20 s on 4 vCPUs (Intel Xeon).", "r²SCAN+rVV10 single point (8 atoms, 500 k-points): 15 s on 4 vCPUs (AMD EPYC).", "Together these used 5.1 vCPU-minutes."]}}